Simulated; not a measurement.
{"formula": "Tl2SeOF4", "space_group": "Cmcm", "property": "relaxed structure and formation energy", "method": {"name": "r²SCAN+rVV10", "program": "our DFT code", "known_error": "On layered crystals in our tests, it missed measured formation enthalpies by 0.08 eV per atom and volumes by 1.9% on average; but in 131 F-rich crystals, r²SCAN+rVV10, mostly without a U, made every volume smaller than the measured one, by 6% on average. Its competing phases and elements may have used any of our builds. Put on one zero, their energies agreed within 0.13 meV per atom in nine of ten, but about one magnetic run in fifty ended in another state."}, "notes": ["A learned potential took the relaxation's first steps, and DFT finished it. No distortion of lower symmetry was looked for, except any that an order of spins or orbitals brings, so the crystal may be unstable against one.", "The values with spin–orbit coupling rest on a further run, with no atom moved. All the others leave it out. In our tests on six compounds, our DFT code and VASP differed by 0.01 eV per atom on average in the coupling's effect on the formation energy.", "The hull is built from a list of measured and predicted phases of these elements, in the same method. Most of those were relaxed by a learned potential and then loosely by DFT, which in a few left the potential's cell as it was.", "Without spin–orbit coupling, which lowers free atoms of Tl, Pb, Bi and Po, the cohesive energy is too high.", "A label such as Tl1 counts that element's sites, in the structure's order.", "Our list of phases has no other structure of this formula, so none was compared.", "The gap of a halide in r²SCAN+rVV10 is typically 25 to 35% too narrow, by our tests.", "With spin–orbit coupling a gap in r²SCAN+rVV10 is usually too narrow, so it needn't be nearer the real one than the gap without."], "values": {"formation_energy_eV_per_atom": -1.71, "energy_above_hull_meV_per_atom": 0, "cohesive_energy_eV_per_atom": 3.44, "band_gap_eV": 3.77, "gap_is_direct": true, "least_direct_gap_eV": 3.77, "density_g_per_cm3": 6.89, "volume_Å3_per_atom": 17.46, "magnetic_order": "none", "formation_energy_with_spin_orbit_eV_per_atom": -1.659, "band_gap_with_spin_orbit_eV": 3.58, "least_direct_gap_with_spin_orbit_eV": 3.58, "dimensions_of_bonding": 2, "is_polar": false, "nearest_neighbours_Å": {"Se–O": 1.62, "Se–F": 1.99, "Tl–F": 2.7}, "neighbours": {"Tl1": "8 F (4 at 2.70 and 4 at 3.14 Å) and 1 O at 2.80 Å", "Tl2": "8 F (4 at 2.94 and 4 at 2.97 Å) [distorted TlF₈ cube]", "Se": "1 O at 1.62 Å and 4 F at 1.99 Å [SeOF₄ square pyramid]", "O": "1 Se at 1.62 Å and 1 Tl at 2.80 Å (Se–O–Tl 180°)", "F": "1 Se at 1.99 Å and 4 Tl at 2.70 to 3.14 Å"}, "shortest_distances_of_other_pairs_Å": {"Tl–Tl": 3.62}, "lowest_mixture_of_other_formulas": [{"formula": "Tl3F5", "space_group": "Pnma", "share_of_atoms": 0.6, "formation_energy_eV_per_atom": -2.031, "structure_is_from": "Alexandria"}, {"formula": "SeO2", "space_group": "P4_2/mbc", "share_of_atoms": 0.188, "formation_energy_eV_per_atom": -0.753, "structure_is_from": "the Materials Project"}, {"formula": "TlSeF5", "space_group": "Pnma", "share_of_atoms": 0.175, "formation_energy_eV_per_atom": -1.906, "structure_is_by_analogy": true}, {"formula": "Se", "share_of_atoms": 0.037}], "energy_above_that_mixture_meV_per_atom": -17}, "structure": {"cell": {"a": 6.271, "b": 13.436, "c": 6.631}, "sites": [["Tl", "4c", 0, 0.0542, 0.25], ["Tl", "4c", 0, 0.7429, 0.25], ["Se", "4c", 0, 0.3833, 0.25], ["O", "4c", 0, 0.2629, 0.25], ["F", "16h", 0.2263, 0.3877, 0.0406]], "relaxed_in": "r²SCAN+rVV10", "before_relaxation": {"source": "a guess, made by putting other elements into another crystal's structure, and relaxing or resizing it with learned potentials", "space_group": "Cmcm", "cell": {"a": 6.263, "b": 13.758, "c": 6.693}, "sites": [["Tl", "4c", 0, 0.053, 0.25], ["Tl", "4c", 0, 0.7413, 0.25], ["Se", "4c", 0, 0.382, 0.25], ["O", "4c", 0, 0.2648, 0.25], ["F", "16h", 0.2286, 0.3865, 0.042]]}}, "notes_on_the_results": {"notes": ["Through its 1 O and 8 F, Tl1 shares faces with 3 Tl, edges with 4 Tl and 2 Se, and corners with 4 Tl and 5 Se. Through its 8 F, Tl2 shares a face with 1 Tl, edges with 8 Tl and 4 Se, and corners with 4 Tl. Through its 1 O and 4 F, Se shares edges with 6 Tl, and corners with 5 Tl.", "The strongest bonds, judged by their lengths, form layers, and the shortest contact between those is F–F at 3.07 Å.", "The formation energy is relative to hcp Tl, trigonal Se, O₂ molecules and F₂ molecules.", "The relaxed crystal is itself among the listed phases, one built by analogy with a form of K₂SeOF₄.", "No moments survive from a start with parallel spins.", "The band gap is direct, at the zone-boundary point k = (0, 1, 0). Here k is in the reciprocal axes of the conventional cell."]}, "run_times": {"relaxation_and_ground_state": ["The learned potential PET-MAD, first guess at the structure, which DFT may not use (16 atoms): 9 s on 4 vCPUs (AMD EPYC).", "Our DFT code, r²SCAN+rVV10 single point, 2 runs (16 atoms, 36 k-points): 6 s and 11 s (spin-polarised) on 4 vCPUs (AMD EPYC).", "Our DFT code, r²SCAN+rVV10 relaxation, 2 runs (16 atoms): 8 s (144 k-points, 2 steps) and 10 s (36 k-points, 9 steps) on 16 vCPUs (Intel Xeon).", "Our DFT code, r²SCAN+rVV10 single point with band energies (16 atoms, 36 k-points, bands at 63 k-points): 12 s on 16 vCPUs (Intel Xeon).", "Our DFT code, r²SCAN+rVV10 single point with band energies (16 atoms, 36 k-points, bands at 4 k-points): 6 s on 4 vCPUs (AMD EPYC).", "Our DFT code, r²SCAN+rVV10+SOC single point with band energies, 2 runs (16 atoms, 36 k-points): 18 s (bands at 8 k-points) and 20 s (with a search for the band edges over many further k-points) on 16 vCPUs (Intel Xeon).", "Together these used 20 vCPU-minutes."]}}